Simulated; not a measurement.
{"formula": "C16H14O7", "space_group": "P-1", "property": "electric field gradients and quadrupole couplings", "method": {"name": "r²SCAN+rVV10", "program": "dft", "known_error": "In our tests on 74 crystals, 83 quadrupole couplings of various elements lay typically 10% from the measured ones, and within 25% four times in five, though small ones can be far off."}, "notes": ["The gradients are for atoms at rest. Vzz is the tensor's principal value of largest size. A coupling is the size of eQVzz/h, for the isotope's tabulated quadrupole moment Q (Stone, IAEA, INDC(NDS)-0833, 2021). A site's number counts its element's sites in the structure's order.", "Our tests had no ²H. Where water or a CH₃, NH₃ or NH₄ group turns, a measured coupling is an average, and can be far smaller."], "caution": "Some of these results are doubtful; see the notes after them.", "structure": {"cell": {"a": 6.548, "b": 9.265, "c": 12.144, "alpha": 78.4, "beta": 78.66, "gamma": 89.45}, "sites": [["C", "2i", 0.0177, 0.3244, 0.091], ["C", "2i", 0.0313, 0.9286, 0.8171], ["C", "2i", 0.0267, 0.0764, 0.8283], ["C", "2i", 0.0914, 0.8935, 0.7089], ["C", "2i", 0.083, 0.1874, 0.733], ["C", "2i", 0.1456, 0.006, 0.6135], ["C", "2i", 0.1444, 0.1543, 0.6234], ["C", "2i", 0.2172, 0.2696, 0.524], ["C", "2i", 0.23, 0.4176, 0.5218], ["C", "2i", 0.3106, 0.5154, 0.4178], ["C", "2i", 0.3195, 0.6755, 0.4224], ["C", "2i", 0.3683, 0.3081, 0.3215], ["C", "2i", 0.3789, 0.4634, 0.319], ["C", "2i", 0.4035, 0.9166, 0.3136], ["C", "2i", 0.443, 0.7027, 0.0321], ["C", "2i", 0.4845, 0.5533, 0.206], ["H", "2i", -0.0174, 0.1013, 0.913], ["H", "2i", 0.0698, 0.3833, 0.0031], ["H", "2i", 0.1245, 0.3495, 0.1437], ["H", "2i", 0.0826, 0.3001, 0.7448], ["H", "2i", 0.0985, 0.7807, 0.6976], ["H", "2i", 0.1402, 0.6461, 0.8741], ["H", "2i", 0.1815, 0.4611, 0.5986], ["H", "2i", 0.1925, 0.9769, 0.5306], ["H", "2i", 0.2473, 0.9573, 0.3149], ["H", "2i", 0.3144, 0.7585, 0.9991], ["H", "2i", 0.4638, 0.9431, 0.3845], ["H", "2i", 0.506, 0.9625, 0.2326], ["H", "2i", 0.4791, 0.3647, 0.0263], ["H", "2i", 0.4448, 0.2187, 0.9557], ["O", "2i", 0.0245, 0.1717, 0.0847], ["O", "2i", 0.2598, 0.7211, 0.5098], ["O", "2i", 0.282, 0.2189, 0.4263], ["O", "2i", 0.3277, 0.4344, 0.8234], ["O", "2i", 0.3502, 0.6106, 0.1412], ["O", "2i", 0.3989, 0.7589, 0.321], ["O", "2i", 0.4245, 0.2479, 0.2411]], "relaxed_in": "r²SCAN+rVV10", "starting_structure": "a measured one from the Crystallography Open Database"}, "values": {"sites": {"C1": {"Vzz_1e21_V_per_m2": 4.91, "asymmetry": 0.07}, "C2": {"Vzz_1e21_V_per_m2": -3.77, "asymmetry": 0.13}, "C3": {"Vzz_1e21_V_per_m2": 2.29, "asymmetry": 0.3}, "C4": {"Vzz_1e21_V_per_m2": 2.21, "asymmetry": 0.27}, "C5": {"Vzz_1e21_V_per_m2": 3.25, "asymmetry": 0.16}, "C6": {"Vzz_1e21_V_per_m2": 3.38, "asymmetry": 0.18}, "C7": {"Vzz_1e21_V_per_m2": -1.48, "asymmetry": 0.99}, "C8": {"Vzz_1e21_V_per_m2": -4.07, "asymmetry": 0.07}, "C9": {"Vzz_1e21_V_per_m2": 1.5, "asymmetry": 0.44}, "C10": {"Vzz_1e21_V_per_m2": 3.08, "asymmetry": 0.38}, "C11": {"Vzz_1e21_V_per_m2": 3.11, "asymmetry": 0.94}, "C12": {"Vzz_1e21_V_per_m2": -3.56, "asymmetry": 0.17}, "C13": {"Vzz_1e21_V_per_m2": -0.96, "asymmetry": 0.9}, "C14": {"Vzz_1e21_V_per_m2": 5.51, "asymmetry": 0.02}, "C15": {"Vzz_1e21_V_per_m2": 5.11, "asymmetry": 0.03}, "C16": {"Vzz_1e21_V_per_m2": 3.24, "asymmetry": 0.88}, "H1": {"Vzz_1e21_V_per_m2": 2.83, "asymmetry": 0.07, "isotope": "2H", "quadrupole_coupling_size_MHz": 0.196, "highest_NQR_line_MHz": 0.15}, "H2": {"Vzz_1e21_V_per_m2": 2.73, "asymmetry": 0.1, "isotope": "2H", "quadrupole_coupling_size_MHz": 0.189, "highest_NQR_line_MHz": 0.146}, "H3": {"Vzz_1e21_V_per_m2": 2.7, "asymmetry": 0.07, "isotope": "2H", "quadrupole_coupling_size_MHz": 0.187, "highest_NQR_line_MHz": 0.143}, "H4": {"Vzz_1e21_V_per_m2": 2.86, "asymmetry": 0.08, "isotope": "2H", "quadrupole_coupling_size_MHz": 0.197, "highest_NQR_line_MHz": 0.152}, "H5": {"Vzz_1e21_V_per_m2": 2.91, "asymmetry": 0.07, "isotope": "2H", "quadrupole_coupling_size_MHz": 0.201, "highest_NQR_line_MHz": 0.154}, "H6": {"Vzz_1e21_V_per_m2": 2.65, "asymmetry": 0.08, "isotope": "2H", "quadrupole_coupling_size_MHz": 0.183, "highest_NQR_line_MHz": 0.141}, "H7": {"Vzz_1e21_V_per_m2": 2.9, "asymmetry": 0.08, "isotope": "2H", "quadrupole_coupling_size_MHz": 0.2, "highest_NQR_line_MHz": 0.154}, "H8": {"Vzz_1e21_V_per_m2": 2.87, "asymmetry": 0.04, "isotope": "2H", "quadrupole_coupling_size_MHz": 0.198, "highest_NQR_line_MHz": 0.15}, "H9": {"Vzz_1e21_V_per_m2": 2.79, "asymmetry": 0.08, "isotope": "2H", "quadrupole_coupling_size_MHz": 0.193, "highest_NQR_line_MHz": 0.149}, "H10": {"Vzz_1e21_V_per_m2": 2.8, "asymmetry": 0.08, "isotope": "2H", "quadrupole_coupling_size_MHz": 0.194, "highest_NQR_line_MHz": 0.149}, "H11": {"Vzz_1e21_V_per_m2": 2.8, "asymmetry": 0.09, "isotope": "2H", "quadrupole_coupling_size_MHz": 0.193, "highest_NQR_line_MHz": 0.149}, "H12": {"Vzz_1e21_V_per_m2": 2.83, "asymmetry": 0.08, "isotope": "2H", "quadrupole_coupling_size_MHz": 0.196, "highest_NQR_line_MHz": 0.151}, "H13": {"Vzz_1e21_V_per_m2": 2.77, "asymmetry": 0.08, "isotope": "2H", "quadrupole_coupling_size_MHz": 0.192, "highest_NQR_line_MHz": 0.148}, "H14": {"Vzz_1e21_V_per_m2": 2.74, "asymmetry": 0.09, "isotope": "2H", "quadrupole_coupling_size_MHz": 0.189, "highest_NQR_line_MHz": 0.146}, "O1": {"Vzz_1e21_V_per_m2": 16.7, "asymmetry": 0.59, "Vzz_axis": "at 30° to its shortest bond (to C)", "isotope": "17O", "quadrupole_coupling_size_MHz": 10.3, "highest_NQR_line_MHz": 2.93}, "O2": {"Vzz_1e21_V_per_m2": -15.1, "asymmetry": 0.04, "Vzz_axis": "at 89° to its shortest bond (to C)", "isotope": "17O", "quadrupole_coupling_size_MHz": 9.32, "highest_NQR_line_MHz": 2.8}, "O3": {"Vzz_1e21_V_per_m2": 14.9, "asymmetry": 0.07, "Vzz_axis": "at 27° to its shortest bond (to C)", "isotope": "17O", "quadrupole_coupling_size_MHz": 9.23, "highest_NQR_line_MHz": 2.77}, "O4": {"Vzz_1e21_V_per_m2": -14.4, "asymmetry": 0.02, "Vzz_axis": "at 90° to its shortest bond (to C)", "isotope": "17O", "quadrupole_coupling_size_MHz": 8.9, "highest_NQR_line_MHz": 2.67}, "O5": {"Vzz_1e21_V_per_m2": 15.3, "asymmetry": 0.39, "Vzz_axis": "at 34° to its shortest bond (to C)", "isotope": "17O", "quadrupole_coupling_size_MHz": 9.49, "highest_NQR_line_MHz": 2.77}, "O6": {"Vzz_1e21_V_per_m2": 15.2, "asymmetry": 0.29, "Vzz_axis": "at 32° to its shortest bond (to C)", "isotope": "17O", "quadrupole_coupling_size_MHz": 9.4, "highest_NQR_line_MHz": 2.78}, "O7": {"Vzz_1e21_V_per_m2": -13.8, "asymmetry": 0.2, "Vzz_axis": "at 88° to its shortest bond (to C)", "isotope": "17O", "quadrupole_coupling_size_MHz": 8.53, "highest_NQR_line_MHz": 2.54}}}, "ground_state": {"method": "r²SCAN+rVV10", "program": "dft", "energy_above_hull_meV_per_atom": 260, "magnetic_order": "none"}, "notes_on_the_results": {"notes": ["By Löwdin's projections, O1's p orbital along the axis of Vzz holds 1.26 electrons, and the two across it 1.72 each on average; O5's p orbital along the axis of Vzz holds 1.27 electrons, and the two across it 1.70 each on average; O6's p orbital along the axis of Vzz holds 1.28 electrons, and the two across it 1.70 each on average. These counts move charge from anions to cations, so they compare only between sites with like neighbours, and to about 0.03 electron. In our tests such counts followed large changes of a gradient, but not always those of about 10%.", "Where the asymmetry is near 1, Vzz's sign and axis say little.", "The remaining notes are on the crystal's structure and ground state.", "Its volume ends 9% smaller than in the measured structure from which it began. The calculation leaves out thermal and zero-point expansion.", "In our tests on crystals of molecules, so narrow a gap in r²SCAN+rVV10 was typically 25 to 40% narrower than HSE06's, which may itself be too narrow."]}, "run_times": {"this_property": ["r²SCAN+rVV10 single point with electric field gradients (74 atoms, 60 k-points): 31 s on 16 vCPUs (AMD EPYC).", "r²SCAN+rVV10 single point (74 atoms, 60 k-points): 72 s on 16 vCPUs (Intel Xeon).", "Together these used 27 vCPU-minutes."]}}